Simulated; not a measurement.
{"formula": "PdPb2", "space_group": "I4/mcm", "property": "sound speeds, the Debye temperature, and rough estimates of the thermal conductivity", "method": {"name": "Christoffel's equation for sound, starting from the crystal as relaxed in r²SCAN", "program": "VASP 6.6.1", "run_in": "r²SCAN", "by_quantity": ["Debye temperature, longitudinal speed of sound, transverse speed of sound: r²SCAN, from the elastic constants"], "in_general": "The elastic constants, from strained cells in the ground state's own method, give the speeds and the Debye temperature. Cahill's model gives the conductivity of a glass, and Slack's formula a rough one for the crystal, with no scattering calculated and the anharmonicity guessed from Poisson's ratio. In our test on 51 measured crystals, with r²SCAN's elastic constants, Slack's was typically off by a factor of 2.6, either way. The ground state's own program gives the stresses. Our own scripts fit the elastic constants to them, and apply the published formulas."}, "values": {"longitudinal_sound_speed_of_a_polycrystal_in_km/s": 2.86, "shear_sound_speed_of_a_polycrystal_in_km/s": 1.25, "Debye_mean_of_the_sound_speeds_in_km/s": 1.4, "highest_sound_speed_in_any_direction_in_km/s": 3.04, "lowest_sound_speed_in_any_direction_in_km/s": 1.02, "acoustic_impedance_of_a_polycrystal_in_MRayl": 34.9, "Debye_temperature_from_the_elastic_constants_in_K": 145, "least_lattice_thermal_conductivity_at_300_K_by_Cahill's_model_in_W/(m_K)": 0.35, "lattice_thermal_conductivity_at_300_K_by_Slack's_formula_in_W/(m_K)": null}, "structure": {"cell": {"a": 6.935, "c": 5.903}, "sites": [["Pd", "4a", 0, 0, 0.25], ["Pb", "8h", 0.1635, 0.6635, 0]], "relaxed_in": "r²SCAN", "starting_structure": "a measured one from the Crystallography Open Database"}, "notes_on_the_results": {"notes": ["Sound, from the elastic constants by VASP's r²SCAN: in a polycrystal 2.86 km/s lengthwise and 1.25 in shear, from a bulk modulus of 74.4 GPa, a shear modulus of 19.0 GPa and a density of 12.19 g/cm³. Its acoustic impedance is 34.9 MRayl.", "The three waves' speeds in km/s are 3.04, 1.35 and 1.02 along a; 2.94, 1.02 and 1.02 along c. Over all directions they range from 1.02 to 3.04.", "Debye temperature: 145 K, from a mean speed of 1.40 km/s, which is over the single crystal's directions and weights the slowest waves most.", "Cahill's model gives 0.35 W/(m K) at 300 K for the conductivity that its lattice would have as a glass, which is roughly the least that it could have.", "In r²SCAN it is a metal, whose electrons carry and scatter heat, so Slack's estimate is left out."]}, "run_times": {"this_calculation": ["The learned potential PET-OMat, finite-difference Hessian to precondition DFT's relaxation, 4 runs (6 atoms): 9 to 10 s each on 4 vCPUs (AMD EPYC), summing to 38 s.", "VASP, r²SCAN relaxation in a fixed cell for the elastic constants, 4 runs (6 atoms, 12×12×12 k-mesh, 3 steps): 12 to 37 min each on 32 vCPUs, summing to 85 min.", "Together these used 45 vCPU-hours."]}}